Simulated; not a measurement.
{"material": "GaSb/MgS₀.₂₅Te₀.₇₅ on GaSb(110)", "family": "junctions between semiconductors of different families", "design": {"substrate": "GaSb", "face": "110", "first": "GaSb", "second": "MgS0.25Te0.75"}, "junction": "GaSb/MgS₀.₂₅Te₀.₇₅ on GaSb(110)", "substrate": "GaSb", "face": "110", "method": "VASP. Each layer is strained to the substrate's lattice and relaxed in r²SCAN+rVV10. Its band edges are HSE06's, plus the shift that spin–orbit coupling gives the valence edge in r²SCAN. A superlattice of the two, relaxed in r²SCAN, lines them up. An alloy's conduction edge is the centre of its lowest unfolded valley. Its valence edge comes from the centre of its cell's three top levels, split again by the standard three-band formula, with its parents' calculated splitting under this strain and the cell's own strength of spin–orbit coupling.", "check_against_measurements": {"summary": "Against 14 measured junctions between families, the barrier for holes missed by 0.38 eV on average and by up to 0.75. Ten have germanium or its tin alloy as one side, six of them from one laboratory, and all ten steps came out too large in size. Only two join a III–V to a II–VI, and both came out about 0.2 eV too small. The other two, with silicon and copper chloride, came out 0.6 eV too small, and silicon-rich layers were left out of these rules after that was seen. Ten were measured on (001), where the offset depends on the interface's make-up, and all were calculated on (110). Barriers for electrons missed by 0.34 on average, their changes were no better than predicting none, and the gaps weren't scored.", "properties": {"barrier for holes": {"bar": "missed, with values 0.38 eV off on average against a bar of 0.34, though its error in a change is 0.17 where predicting no change has 0.49", "least_change_taken_as_resolved": "0.65 eV"}}, "failed": {"barrier for electrons": "an error in a change of 0.34 eV, against a bar of 0.17 and 0.33 for predicting no change"}}, "limits": "The atoms are at rest and the interfaces abrupt. Each layer is taken as coherent and uniform, whether or not it could be grown so. This method's gaps are mostly too small, by up to about 0.3 eV in cubic III–V compounds, 0.5 in cubic II–VI ones and 0.9 in ZnO, so it can close a narrow gap that is really open. Real interfaces between families mix and dope each other, which is left out. Against the centre of the top levels in cells of 256 atoms, in r²SCAN without spin–orbit coupling, an alloy's valence edge was mostly within 0.04 eV, but up to 0.12 too low in alloys of very unlike anions, whose highest, partly localised level lay up to 0.18 above it. The small cell also mixes the valleys, so the conduction edge can lie 0.3 eV above the cell's lowest level, and is then uncertain by about 0.1.", "definition": "A barrier is the step in energy that a carrier meets in passing from the first layer into the second, as the mean of the superlattice's two interfaces. For electrons it is the second layer's conduction edge less the first's, and for holes the first layer's valence edge less the second's.", "barriers_eV": {"HSE06": {"electrons": 0.594, "holes": 1.554}, "HSE06 with spin–orbit coupling": {"electrons": 0.594, "holes": 1.595}}, "alignment_as_calculated": "of type I, with both carriers in the first layer, though its smaller barrier is near enough to zero for the method's error to change the type", "first_layer": {"material": "GaSb", "cell": "four atoms", "unstrained_a_by_Vegards_law_A": 6.109, "mean_strain_in_plane_percent": 0.0, "strain_along_growth_axis_percent": 0.0, "mean_tensile_stress_in_plane_GPa": -0.1, "mean_bond_lengths_A": {"Ga–Sb": 2.645}, "band_gap_eV": {"HSE06": 0.815, "HSE06 with spin–orbit coupling": 0.593}, "HSE06_valleys_above_conduction_edge_eV": {"Γ": [-0.0], "L": [0.19, 0.19, 0.19, 0.19], "Δ": [0.55, 0.55, 0.55], "X": [0.6, 0.6, 0.6]}, "r2SCAN_splitting_of_top_two_valence_bands_eV": 0.0, "structure_before_relaxing": {"cell_A": [[4.32, 0.0, 0.0], [0.0, 6.109, 0.0], [0.0, 0.0, 4.32]], "symbols": ["Ga", "Sb", "Ga", "Sb"], "positions_A": [[0.0, 0.0, 1.08], [0.0, 1.527, 3.24], [2.16, 3.054, 3.24], [2.16, 4.582, 1.08]]}, "structure_after_relaxing": {"cell_A": [[4.32, 0.0, 0.0], [0.0, 6.109, 0.0], [0.0, 0.0, 4.32]], "symbols": ["Ga", "Sb", "Ga", "Sb"], "positions_A": [[0.0, 0.0, 1.08], [0.0, 1.527, 3.24], [2.16, 3.054, 3.24], [2.16, 4.582, 1.08]]}}, "second_layer": {"material": "MgS0.25Te0.75", "cell": "one special quasirandom structure of 32 atoms", "unstrained_a_by_Vegards_law_A": 6.251, "mean_strain_in_plane_percent": -2.27, "strain_along_growth_axis_percent": 1.89, "mean_tensile_stress_in_plane_GPa": -1.4, "mean_bond_lengths_A": {"Mg–S": 2.489, "Mg–Te": 2.758}, "band_gap_eV": {"HSE06": 2.963, "HSE06 with spin–orbit coupling": 2.782}, "HSE06_valleys_above_conduction_edge_eV": {"Γ": [0.0], "X": [0.31, 0.3, 0.16], "Δ": [0.47, 0.47, 0.34], "L": [1.21, 1.19, 0.99, 1.0]}, "splitting_of_top_two_valence_bands_from_its_parents_under_this_strain_eV": 0.163, "small_cells_own_highest_level_above_the_valence_edge_eV": -0.003, "structure_before_relaxing": {"cell_A": [[8.639, 0.0, 0.0], [0.0, 12.218, 0.0], [0.0, 0.0, 8.963]], "symbols": ["Mg", "S", "Mg", "S", "Mg", "Te", "Mg", "Te", "Mg", "Te", "Mg", "S", "Mg", "Te", "Mg", "S", "Mg", "Te", "Mg", "Te", "Mg", "Te", "Mg", "Te", "Mg", "Te", "Mg", "Te", "Mg", "Te", "Mg", "Te"], "positions_A": [[0.0, 0.0, 1.12], [0.0, 1.527, 3.361], [2.16, 3.054, 3.361], [2.16, 4.582, 1.12], [0.0, 0.0, 5.602], [0.0, 1.527, 7.843], [2.16, 3.054, 7.843], [2.16, 4.582, 5.602], [0.0, 6.109, 1.12], [0.0, 7.636, 3.361], [2.16, 9.164, 3.361], [2.16, 10.691, 1.12], [0.0, 6.109, 5.602], [0.0, 7.636, 7.843], [2.16, 9.164, 7.843], [2.16, 10.691, 5.602], [4.32, 0.0, 1.12], [4.32, 1.527, 3.361], [6.48, 3.054, 3.361], [6.48, 4.582, 1.12], [4.32, 0.0, 5.602], [4.32, 1.527, 7.843], [6.48, 3.054, 7.843], [6.48, 4.582, 5.602], [4.32, 6.109, 1.12], [4.32, 7.636, 3.361], [6.48, 9.164, 3.361], [6.48, 10.691, 1.12], [4.32, 6.109, 5.602], [4.32, 7.636, 7.843], [6.48, 9.164, 7.843], [6.48, 10.691, 5.602]]}, "structure_after_relaxing": {"cell_A": [[8.639, 0.0, 0.0], [0.0, 12.218, 0.0], [0.0, 0.0, 9.007]], "symbols": ["Mg", "S", "Mg", "S", "Mg", "Te", "Mg", "Te", "Mg", "Te", "Mg", "S", "Mg", "Te", "Mg", "S", "Mg", "Te", "Mg", "Te", "Mg", "Te", "Mg", "Te", "Mg", "Te", "Mg", "Te", "Mg", "Te", "Mg", "Te"], "positions_A": [[0.185, 0.02, 1.304], [0.114, 1.454, 3.334], [1.978, 3.084, 3.182], [2.127, 4.521, 1.156], [0.224, 0.089, 5.431], [0.099, 1.391, 7.903], [2.143, 3.203, 8.078], [2.11, 4.45, 5.603], [0.176, 6.023, 1.116], [0.131, 7.663, 3.333], [2.179, 9.516, 3.378], [2.112, 10.706, 1.162], [0.001, 6.182, 5.629], [0.112, 7.684, 7.918], [2.128, 9.578, 7.877], [2.117, 10.724, 5.585], [4.13, -0.138, 1.15], [4.227, 1.488, 3.348], [6.677, 2.798, 3.365], [6.503, 4.5, 1.168], [4.115, -0.084, 5.602], [4.233, 1.43, 7.906], [6.505, 2.965, 7.882], [6.48, 4.482, 5.579], [4.132, 5.977, 1.153], [4.225, 7.662, 3.344], [6.503, 9.152, 3.386], [6.519, 10.742, 1.166], [4.262, 6.136, 5.627], [4.202, 7.685, 7.93], [6.494, 9.2, 7.905], [6.532, 10.769, 5.613]]}}, "superlattice_before_relaxing": {"cell_A": [[8.639, 0.0, 0.0], [0.0, 12.218, 0.0], [0.0, 0.0, 35.293]], "symbols": ["Ga", "Sb", "Ga", "Sb", "Ga", "Sb", "Ga", "Sb", "Ga", "Sb", "Ga", "Sb", "Ga", "Sb", "Ga", "Sb", "Ga", "Sb", "Ga", "Sb", "Ga", "Sb", "Ga", "Sb", "Ga", "Sb", "Ga", "Sb", "Ga", "Sb", "Ga", "Sb", "Ga", "Sb", "Ga", "Sb", "Ga", "Sb", "Ga", "Sb", "Ga", "Sb", "Ga", "Sb", "Ga", "Sb", "Ga", "Sb", "Ga", "Sb", "Ga", "Sb", "Ga", "Sb", "Ga", "Sb", "Ga", "Sb", "Ga", "Sb", "Ga", "Sb", "Ga", "Sb", "Mg", "S", "Mg", "S", "Mg", "Te", "Mg", "Te", "Mg", "Te", "Mg", "S", "Mg", "Te", "Mg", "S", "Mg", "Te", "Mg", "Te", "Mg", "Te", "Mg", "Te", "Mg", "Te", "Mg", "Te", "Mg", "Te", "Mg", "Te", "Mg", "S", "Mg", "S", "Mg", "Te", "Mg", "Te", "Mg", "Te", "Mg", "S", "Mg", "Te", "Mg", "S", "Mg", "Te", "Mg", "Te", "Mg", "Te", "Mg", "Te", "Mg", "Te", "Mg", "Te", "Mg", "Te", "Mg", "Te"], "positions_A": [[0.0, -0.0, 1.08], [0.0, 1.527, 3.24], [2.16, 3.054, 3.24], [2.16, 4.582, 1.08], [0.0, -0.0, 5.4], [0.0, 1.527, 7.56], [2.16, 3.054, 7.56], [2.16, 4.582, 5.4], [0.0, -0.0, 9.719], [0.0, 1.527, 11.879], [2.16, 3.054, 11.879], [2.16, 4.582, 9.719], [0.0, -0.0, 14.039], [0.0, 1.527, 16.199], [2.16, 3.054, 16.199], [2.16, 4.582, 14.039], [0.0, 6.109, 1.08], [0.0, 7.636, 3.24], [2.16, 9.164, 3.24], [2.16, 10.691, 1.08], [0.0, 6.109, 5.4], [0.0, 7.636, 7.56], [2.16, 9.164, 7.56], [2.16, 10.691, 5.4], [0.0, 6.109, 9.719], [0.0, 7.636, 11.879], [2.16, 9.164, 11.879], [2.16, 10.691, 9.719], [0.0, 6.109, 14.039], [0.0, 7.636, 16.199], [2.16, 9.164, 16.199], [2.16, 10.691, 14.039], [4.32, -0.0, 1.08], [4.32, 1.527, 3.24], [6.48, 3.054, 3.24], [6.48, 4.582, 1.08], [4.32, -0.0, 5.4], [4.32, 1.527, 7.56], [6.48, 3.054, 7.56], [6.48, 4.582, 5.4], [4.32, -0.0, 9.719], [4.32, 1.527, 11.879], [6.48, 3.054, 11.879], [6.48, 4.582, 9.719], [4.32, -0.0, 14.039], [4.32, 1.527, 16.199], [6.48, 3.054, 16.199], [6.48, 4.582, 14.039], [4.32, 6.109, 1.08], [4.32, 7.636, 3.24], [6.48, 9.164, 3.24], [6.48, 10.691, 1.08], [4.32, 6.109, 5.4], [4.32, 7.636, 7.56], [6.48, 9.164, 7.56], [6.48, 10.691, 5.4], [4.32, 6.109, 9.719], [4.32, 7.636, 11.879], [6.48, 9.164, 11.879], [6.48, 10.691, 9.719], [4.32, 6.109, 14.039], [4.32, 7.636, 16.199], [6.48, 9.164, 16.199], [6.48, 10.691, 14.039], [0.185, 0.02, 18.583], [0.114, 1.454, 20.613], [1.978, 3.084, 20.461], [2.127, 4.521, 18.435], [0.224, 0.089, 22.71], [0.099, 1.391, 25.182], [2.143, 3.203, 25.356], [2.11, 4.45, 22.882], [0.176, 6.023, 18.395], [0.131, 7.663, 20.611], [2.179, 9.516, 20.656], [2.112, 10.706, 18.441], [0.001, 6.182, 22.908], [0.112, 7.684, 25.197], [2.128, 9.578, 25.156], [2.117, 10.724, 22.864], [4.13, 12.08, 18.429], [4.227, 1.488, 20.627], [6.677, 2.798, 20.644], [6.503, 4.5, 18.447], [4.115, 12.134, 22.881], [4.233, 1.43, 25.184], [6.505, 2.965, 25.161], [6.48, 4.482, 22.858], [4.132, 5.977, 18.431], [4.225, 7.662, 20.623], [6.503, 9.152, 20.665], [6.519, 10.742, 18.445], [4.262, 6.136, 22.906], [4.202, 7.685, 25.209], [6.494, 9.2, 25.184], [6.532, 10.769, 22.891], [0.185, 0.02, 27.59], [0.114, 1.454, 29.62], [1.978, 3.084, 29.468], [2.127, 4.521, 27.442], [0.224, 0.089, 31.717], [0.099, 1.391, 34.189], [2.143, 3.203, 34.363], [2.11, 4.45, 31.889], [0.176, 6.023, 27.402], [0.131, 7.663, 29.618], [2.179, 9.516, 29.663], [2.112, 10.706, 27.448], [0.001, 6.182, 31.915], [0.112, 7.684, 34.204], [2.128, 9.578, 34.163], [2.117, 10.724, 31.871], [4.13, 12.08, 27.436], [4.227, 1.488, 29.634], [6.677, 2.798, 29.651], [6.503, 4.5, 27.454], [4.115, 12.134, 31.888], [4.233, 1.43, 34.192], [6.505, 2.965, 34.168], [6.48, 4.482, 31.865], [4.132, 5.977, 27.438], [4.225, 7.662, 29.63], [6.503, 9.152, 29.672], [6.519, 10.742, 27.452], [4.262, 6.136, 31.913], [4.202, 7.685, 34.216], [6.494, 9.2, 34.191], [6.532, 10.769, 31.898]]}, "superlattice_after_relaxing": {"cell_A": [[8.639, 0.0, 0.0], [0.0, 12.218, 0.0], [0.0, 0.0, 35.293]], "symbols": ["Ga", "Sb", "Ga", "Sb", "Ga", "Sb", "Ga", "Sb", "Ga", "Sb", "Ga", "Sb", "Ga", "Sb", "Ga", "Sb", "Ga", "Sb", "Ga", "Sb", "Ga", "Sb", "Ga", "Sb", "Ga", "Sb", "Ga", "Sb", "Ga", "Sb", "Ga", "Sb", "Ga", "Sb", "Ga", "Sb", "Ga", "Sb", "Ga", "Sb", "Ga", "Sb", "Ga", "Sb", "Ga", "Sb", "Ga", "Sb", "Ga", "Sb", "Ga", "Sb", "Ga", "Sb", "Ga", "Sb", "Ga", "Sb", "Ga", "Sb", "Ga", "Sb", "Ga", "Sb", "Mg", "S", "Mg", "S", "Mg", "Te", "Mg", "Te", "Mg", "Te", "Mg", "S", "Mg", "Te", "Mg", "S", "Mg", "Te", "Mg", "Te", "Mg", "Te", "Mg", "Te", "Mg", "Te", "Mg", "Te", "Mg", "Te", "Mg", "Te", "Mg", "S", "Mg", "S", "Mg", "Te", "Mg", "Te", "Mg", "Te", "Mg", "S", "Mg", "Te", "Mg", "S", "Mg", "Te", "Mg", "Te", "Mg", "Te", "Mg", "Te", "Mg", "Te", "Mg", "Te", "Mg", "Te", "Mg", "Te"], "positions_A": [[0.014, 0.019, 1.23], [-0.002, 1.712, 3.262], [2.159, 3.238, 3.294], [2.162, 4.693, 1.103], [0.0, 0.167, 5.424], [0.004, 1.682, 7.602], [2.159, 3.213, 7.634], [2.159, 4.736, 5.471], [0.001, 0.163, 9.771], [-0.008, 1.682, 11.942], [2.16, 3.2, 11.964], [2.159, 4.736, 9.799], [0.009, 0.159, 14.109], [0.039, 1.61, 16.309], [2.152, 3.169, 16.2], [2.162, 4.776, 14.104], [0.006, 6.181, 1.238], [-0.005, 7.806, 3.305], [2.158, 9.32, 3.261], [2.163, 10.743, 1.042], [-0.001, 6.258, 5.451], [0.003, 7.797, 7.602], [2.159, 9.334, 7.61], [2.158, 10.85, 5.431], [0.001, 6.267, 9.757], [-0.009, 7.802, 11.908], [2.162, 9.31, 11.966], [2.159, 10.848, 9.795], [0.008, 6.301, 14.069], [0.026, 7.712, 16.284], [2.146, 9.27, 16.28], [2.167, 10.854, 14.139], [4.303, 0.027, 1.261], [4.317, 1.711, 3.287], [6.475, 3.247, 3.266], [6.476, 4.699, 1.064], [4.318, 0.162, 5.436], [4.315, 1.683, 7.601], [6.48, 3.203, 7.618], [6.479, 4.732, 5.457], [4.318, 0.157, 9.756], [4.328, 1.687, 11.91], [6.48, 3.232, 11.955], [6.481, 4.739, 9.776], [4.311, 0.184, 14.073], [4.285, 1.628, 16.262], [6.491, 3.062, 16.16], [6.478, 4.763, 14.124], [4.312, 6.197, 1.203], [4.323, 7.806, 3.292], [6.48, 9.335, 3.314], [6.474, 10.779, 1.13], [4.319, 6.259, 5.444], [4.317, 7.797, 7.602], [6.48, 9.321, 7.624], [6.48, 10.855, 5.469], [4.319, 6.265, 9.763], [4.331, 7.798, 11.92], [6.479, 9.341, 11.94], [6.48, 10.856, 9.776], [4.312, 6.313, 14.101], [4.286, 7.711, 16.336], [6.482, 9.164, 16.155], [6.473, 10.852, 14.112], [0.213, -0.065, 18.543], [0.118, 1.293, 20.62], [1.993, 2.898, 20.39], [2.131, 4.36, 18.359], [0.229, -0.072, 22.7], [0.094, 1.266, 25.144], [2.142, 3.073, 25.275], [2.14, 4.305, 22.796], [0.201, 5.896, 18.378], [0.114, 7.528, 20.606], [2.164, 9.363, 20.648], [2.108, 10.565, 18.43], [0.024, 6.015, 22.882], [0.099, 7.521, 25.168], [2.117, 9.4, 25.102], [2.12, 10.574, 22.848], [4.094, 11.989, 18.32], [4.229, 1.297, 20.601], [6.67, 2.608, 20.615], [6.503, 4.401, 18.479], [4.121, 11.975, 22.869], [4.23, 1.295, 25.151], [6.495, 2.832, 25.107], [6.494, 4.332, 22.799], [4.112, 5.845, 18.426], [4.214, 7.529, 20.622], [6.484, 9.013, 20.573], [6.512, 10.66, 18.368], [4.289, 5.992, 22.885], [4.205, 7.538, 25.176], [6.491, 9.054, 25.102], [6.534, 10.616, 22.816], [0.196, -0.136, 27.529], [0.115, 1.306, 29.544], [1.99, 2.915, 29.358], [2.132, 4.38, 27.364], [0.203, -0.046, 31.646], [0.023, 1.299, 34.123], [2.149, 3.019, 34.185], [2.125, 4.304, 31.751], [0.184, 5.88, 27.385], [0.117, 7.507, 29.616], [2.162, 9.351, 29.552], [2.116, 10.554, 27.367], [0.003, 6.005, 31.917], [0.035, 7.565, 34.195], [2.13, 9.351, 33.869], [2.12, 10.618, 31.71], [4.132, 11.926, 27.385], [4.23, 1.325, 29.594], [6.671, 2.632, 29.545], [6.501, 4.371, 27.391], [4.138, 11.995, 31.873], [4.306, 1.323, 34.193], [6.497, 2.99, 34.158], [6.5, 4.313, 31.752], [4.129, 5.839, 27.397], [4.208, 7.507, 29.602], [6.483, 8.987, 29.576], [6.524, 10.592, 27.373], [4.302, 5.949, 31.868], [4.263, 7.564, 34.134], [6.477, 9.201, 34.147], [6.534, 10.627, 31.784]]}, "run_times": ["r²SCAN+rVV10 relaxation of a strained layer in VASP, 2 runs (4 to 32 atoms): 118 to 4,876 s each on 16 vCPUs (AMD EPYC).", "r²SCAN and HSE06 levels of a strained layer in VASP, 2 runs (4 to 32 atoms): 167 to 1,178 s each on 16 vCPUs (AMD EPYC, Intel Xeon).", "r²SCAN levels of a strained layer, without and with spin–orbit coupling, in VASP, 2 runs (4 to 32 atoms): 142 to 1,046 s each on 16 vCPUs (AMD EPYC).", "r²SCAN relaxation of the superlattice in VASP (128 atoms): 4,741 s on 60 vCPUs (AMD EPYC)."]}